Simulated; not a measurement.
{"reaction": "TiCl3(OtBu) → TiCl2(OtBu) + Cl", "what": "Loss of Cl from (tert-butoxo)trichlorotitanium as a radical, in the gas", "ligands": {"OtBu": "tert-butoxo"}, "about": "Each species is calculated as one uncharged molecule in vacuum, in its lowest form found, whatever its form in a real solid, liquid or vapour. Molecules are chosen to fill series, and some have never been made.", "series": ["Loss of Cl from MCl3(OtBu) as a radical, in the gas", "Loss of X from Ti(OtBu)X3 as a radical, in the gas", "Loss of Cl from TiCl3Z as a radical, in the gas"], "method": {"program": "The DFT code, in Gaussian basis sets, with all electrons and scalar relativity (X2C).", "structures": "Shapes, conformers and spins were searched with the learned potential OrbMol-v2. The lowest few of each spin were then relaxed in PBE0-D3(BJ), which also gave the harmonic vibrations. That used x2c-TZVPPall on C and H, and the energies' basis on other atoms.", "energies": "Single points on those structures, each with a search for lower electronic states, in x2c-TZVPPall (quadruple zeta from K on) with added diffuse functions, and with no counterpoise correction. Open shells are unrestricted, and so is a singlet where that lowers it. Each species has the spin that is lowest in ωB97M-V, which is the main method. ωB97M(2) is a double hybrid. Its second-order term can fail badly for a partly filled d shell, above all in the first row.", "CCSD(T)": "On restricted Hartree–Fock orbitals, in x2c-TZVPPall, plus MP2's change on going to x2c-QZVPPall with added diffuse functions. Hf to Hg instead have cc-pwCVTZ-PP and cc-pwCVQZ-PP, with core potentials. The valence is correlated, with any shells just under it, and the rest is frozen. It isn't extrapolated to a complete basis.", "thermal_terms": "An ideal gas at 1 bar, of rigid rotors with PBE0-D3(BJ)'s unscaled harmonic vibrations. The entropy of modes under about 100 cm⁻¹ is damped by Grimme's formula. Only one conformer counts, so entropies and free energies of floppy molecules are rough. All the methods share these terms, and the spin–orbit shift.", "charges_and_bond_orders": "Intrinsic charges and spin populations come from the DFT code's own form of intrinsic atomic orbitals, and bond orders are Wiberg–Mayer indices in similar orbitals.", "spin_orbit_coupling": "Only degenerate radicals' first-order lowering is counted, from their PBE0 orbitals, or for a free atom from the DFT code's built-in PBE atom."}, "check_against_measurements": "On 30 measured transition metals' bond enthalpies (nearly all to F, Cl or methyl, and none of them to Zr or Hf), ωB97M-V is off by a mean of 18 kJ/mol (4.8%), and passes the marks that were set beforehand. Its changes between like molecules are 23% off, and 47 of the 49 clear ones have the right sign. The other methods' mean errors are PBE0-D3(BJ) 3.7%, r²SCAN-D4 6.2%, ωB97M(2) 5.3%, CCSD(T) 3.8% on 25. CCSD(T)'s leaves out 1 case with a free Cu atom or opposed spins, withheld by a rule made after this check showed that such values can be far off.", "check_of_the_search": "Of 139 random reactions that were searched again, with 2.5 times the effort and other random starts, 0 of 263 species and 2 of 32 saddles came out over 4 kJ/mol lower. The largest fall in a barrier was 41 kJ/mol (13%). The reaction enthalpies moved by a mean of 0.1 kJ/mol (0.04%). That leaves out 1 whose repeat hadn't ended.", "products_less_reactants": {"enthalpy_at_298_K_kJ_per_mol": {"ωB97M-V": 373.0, "PBE0-D3(BJ)": 387.9, "r²SCAN-D4": 420.5, "ωB97M(2)": 395.9, "CCSD(T)": 392.5}, "agreement": "The 5 values agree on its sign. They span 48 kJ/mol, or 13% of ωB97M-V's.", "its_parts_kJ_per_mol": {"ωB97M-V electronic energy": 379.5, "spin–orbit shift": -3.7, "PBE0-D3(BJ) zero-point energy": -5.2, "heating to 298 K": 2.3}, "PBE0-D3(BJ)_entropy_at_298_K_J_per_mol_K": 149, "ωB97M-V_Gibbs_energy_at_1_bar_kJ_per_mol": {"298 K": 329, "500 K": 298, "700 K": 268}, "D3(BJ)_dispersion's_part_of_PBE0's_value_kJ_per_mol": 10.7}, "the_broken_bond_in_PBE0-D3(BJ)": {"ligand": "Cl", "distances_Å": {"Ti–Cl": 2.193}, "bond_order": 0.98, "relaxed_force_constant_N_per_m": 244, "ligand's_intrinsic_charge_e": -0.37, "ligand's_Bader_charge_e": -0.58, "electronic_energy_to_part_the_unrelaxed_fragments_kJ_per_mol": 429, "their_relaxation_afterwards_kJ_per_mol": {"the rest": -35, "the ligand": 0}}, "ceilings_on_the_rate": {"method": "A rough ceiling, as no path was searched: the equilibrium constant, times the rate at which the two products would rejoin if every collision of hard spheres 5 Å across did so, and at most kT/h. A barrier to rejoining, a change of spin or the need to line up makes the real rate lower, perhaps by powers of ten. It's the forward rate alone, in the high-pressure limit, so a small molecule at a reactor's pressure can be far slower, and a surface far faster. The rates aren't checked against measurements, and an error of 10 kJ/mol changes one 8-fold at 300 °C. The methods share their entropies, whose error can be tenfold too, and isn't in the spread.", "200 °C": {"log10_of_the_rate_per_s": {"ωB97M-V": -23.5, "PBE0-D3(BJ)": -25.2, "r²SCAN-D4": -28.8, "ωB97M(2)": -26.1, "CCSD(T)": -25.7}, "spread_across_methods_in_powers_of_ten": 5.3, "in_ωB97M-V": {"set_by": "the products' parting", "ΔH_kJ_per_mol": 373, "log10_of_the_prefactor_of_exp(−ΔH/RT)_per_s": 17.6}}, "300 °C": {"log10_of_the_rate_per_s": {"ωB97M-V": -16.4, "PBE0-D3(BJ)": -17.7, "r²SCAN-D4": -20.7, "ωB97M(2)": -18.5, "CCSD(T)": -18.2}, "spread_across_methods_in_powers_of_ten": 4.3, "in_ωB97M-V": {"set_by": "the products' parting", "ΔH_kJ_per_mol": 373, "log10_of_the_prefactor_of_exp(−ΔH/RT)_per_s": 17.6}}, "400 °C": {"log10_of_the_rate_per_s": {"ωB97M-V": -11.4, "PBE0-D3(BJ)": -12.5, "r²SCAN-D4": -15.1, "ωB97M(2)": -13.1, "CCSD(T)": -12.9}, "spread_across_methods_in_powers_of_ten": 3.7, "in_ωB97M-V": {"set_by": "the products' parting", "ΔH_kJ_per_mol": 373, "log10_of_the_prefactor_of_exp(−ΔH/RT)_per_s": 17.6}}}, "species": [{"species": "TiCl3(OtBu)", "name": "(tert-butoxo)trichlorotitanium", "formula": "C4H9Cl3OTi", "spin": "singlet", "starts_relaxed": {"by the learned potential": 24, "by DFT, until clearly higher": 2}, "in_PBE0-D3(BJ)": {"bonds_to_the_centre": [{"ligand": "Cl", "count": 3, "distances_Å": {"Ti–Cl": 2.192}, "bond_order": 0.98, "relaxed_force_constant_N_per_m": 244, "ligand's_intrinsic_charge_e": -0.37}, {"ligand": "OtBu", "count": 1, "distances_Å": {"Ti–O": 1.71}, "bond_order": 1.26, "relaxed_force_constant_N_per_m": 522, "ligand's_intrinsic_charge_e": -0.15}], "angles_degrees": {"Cl–Ti–Cl": [110, 111], "Cl–Ti–O": [108, 109]}, "centre's_charge_e": {"intrinsic": 1.26, "Bader": 2.14}, "dipole_moment_D": 4.39, "highest_filled_level_eV": -8.91, "orbital_gap_eV": 6.17, "zero_point_energy_kJ_per_mol": 341.8, "entropy_at_298_K_J_per_mol_K": 479, "strongest_harmonic_infrared_bands_[cm⁻¹,km/mol]": [[494, 310], [1098, 594], [1200, 184], [1395, 48], [3147, 80]], "atoms_Å": "Ti 0.000 0.000 0.000; Cl -1.200 0.803 -1.650; Cl -0.111 1.318 1.750; Cl 2.081 -0.272 -0.637; C -1.949 -2.809 1.922; C -1.168 -2.841 0.621; C 0.011 -3.795 0.696; C -2.064 -3.146 -0.565; O -0.635 -1.531 0.420; H -2.764 -2.088 1.862; H -2.371 -3.794 2.125; H -1.298 -2.532 2.752; H 0.662 -3.534 1.530; H -0.347 -4.815 0.840; H 0.592 -3.757 -0.226; H -2.506 -4.137 -0.452; H -2.868 -2.413 -0.635; H -1.492 -3.124 -1.493"}}, {"species": "TiCl2(OtBu)", "name": "(tert-butoxo)dichlorotitanium", "formula": "C4H9Cl2OTi", "spin": "doublet", "⟨S²⟩_in_ωB97M-V": 0.752, "starts_relaxed": {"by the learned potential": 32, "by DFT, until clearly higher": 1}, "in_PBE0-D3(BJ)": {"bonds_to_the_centre": [{"ligand": "Cl", "count": 2, "distances_Å": {"Ti–Cl": 2.223}, "bond_order": 0.88, "relaxed_force_constant_N_per_m": 222, "ligand's_intrinsic_charge_e": -0.47}, {"ligand": "OtBu", "count": 1, "distances_Å": {"Ti–O": 1.742}, "bond_order": 1.16, "relaxed_force_constant_N_per_m": 480, "ligand's_intrinsic_charge_e": -0.26}], "angles_degrees": {"Cl–Ti–Cl": [123], "Cl–Ti–O": [118]}, "centre's_charge_e": {"intrinsic": 1.2, "Bader": 1.85}, "centre's_intrinsic_spin_population": 1.08, "dipole_moment_D": 4.08, "highest_filled_level_eV": -6.71, "orbital_gap_eV": 4.47, "zero_point_energy_kJ_per_mol": 336.6, "entropy_at_298_K_J_per_mol_K": 462, "strongest_harmonic_infrared_bands_[cm⁻¹,km/mol]": [[398, 50], [488, 168], [1096, 469], [1214, 251], [3142, 103]], "atoms_Å": "Ti 0.000 0.000 0.000; Cl -0.799 -1.738 1.132; Cl -1.163 1.861 -0.354; C 3.893 0.224 -0.038; C 2.938 -0.165 -1.155; C 3.026 0.809 -2.318; C 3.179 -1.594 -1.610; O 1.620 -0.096 -0.633; H 3.791 -0.460 0.805; H 4.924 0.186 -0.392; H 3.684 1.238 0.306; H 2.807 1.824 -1.982; H 2.311 0.539 -3.096; H 4.028 0.795 -2.750; H 4.187 -1.697 -2.016; H 2.465 -1.872 -2.386; H 3.070 -2.284 -0.773"}}, {"species": "Cl", "name": "chlorine atom", "formula": "Cl", "smiles": "[Cl]", "spin": "doublet", "⟨S²⟩_in_ωB97M-V": 0.752}], "run_times": ["search over shapes, conformers and spins, with the learned potential OrbMol-v2, 2 runs (17 to 18 atoms): 68 to 88 s each on 4 vCPUs (AMD EPYC).", "PBE0-D3(BJ) relaxations and vibrations, in the DFT code, 2 runs (17 to 18 atoms): 444 to 500 s each on 8 vCPUs (AMD EPYC).", "single points in four functionals, with PBE0's charges and bond orders, in the DFT code, 2 runs (17 to 18 atoms): 177 to 380 s each on 8 vCPUs (AMD EPYC).", "PBE0-D3(BJ) relaxations and vibrations, in the DFT code (1 atoms): 5 s on 4 vCPUs (Intel Xeon).", "single points in four functionals, with PBE0's charges and bond orders, in the DFT code (1 atoms): 7 s on 4 vCPUs (Intel Xeon).", "CCSD(T) in a triple-zeta basis, and MP2 in a quadruple-zeta one, in the DFT code, 2 runs (17 to 18 atoms): 432 to 3,078 s each on 32 vCPUs (AMD EPYC).", "CCSD(T) in a triple-zeta basis, and MP2 in a quadruple-zeta one, in the DFT code, in which at least one calculation stopped for want of memory (17 atoms): 493 s on 16 vCPUs (AMD EPYC).", "CCSD(T) in a triple-zeta basis, and MP2 in a quadruple-zeta one, in the DFT code (1 atoms): 4 s on 4 vCPUs (AMD EPYC).", "PBE0-D3(BJ) single points of the two unrelaxed fragments, in the DFT code (17 atoms): 38 s on 4 vCPUs (AMD EPYC)."]}